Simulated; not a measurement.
{"formula": "Ba3Ge2B6O16", "space_group": "P-1", "property": "Seebeck coefficient against doping and temperature", "of": {"carriers": "holes"}, "method": {"name": "Boltzmann equation at a constant relaxation time, on r²SCAN's bands with spin–orbit coupling", "program": "The DFT code and BoltzTraP2 26.3.1", "known_error": "In our only tests with gaps over 1 eV in r²SCAN, on three oxides and TiCoSb, whose gaps reach 2.2 eV, it fell short of all 14 measured coefficients, typically by a third. Our checks add no k-points between the lines that a note describes, so a value can occasionally be off by several times what they show, above all where many bands cross near an edge, as in a supercell."}, "notes": ["Each mass is that of one parabolic band with as many holes and the same conductivity or Seebeck coefficient.", "The values without an axis are for grains of all orientations side by side. In so low a symmetry the axes are the conductivity's principal ones, which are found anew at each doping and temperature.", "While one sign of carrier conducts, the coefficient depends on how the relaxation time changes with energy, and not on its length. The second set of values has scattering in proportion to the density of states, which in doped crystals missed measurements by more, nearly always falling short, and sometimes had the wrong sign.", "Doping only moves the Fermi level in the static crystal's bands, which is crude at 10²¹ per cm³. Phonon drag and polarons are left out, and whether the crystal can be so doped or so heated isn't calculated.", "The remaining notes are on the crystal's structure and ground state.", "The gap in r²SCAN is typically 20 to 30% too narrow, by our tests."], "caution": "Some of these results are doubtful; see the notes after them.", "values": {"net_doping_per_cm3": [1e+18, 1e+19, 1e+20, 1e+21], "seebeck_coefficient_microvolt_per_K": {"300 K": [722, 524, 327, 134], "600 K": [776, 578, 379, 179], "900 K": [798, 599, 401, 199]}, "seebeck_coefficient_with_scattering_by_density_of_states_microvolt_per_K": {"300 K": [672, 473, 277, 98], "600 K": [756, 558, 360, 167], "900 K": [792, 593, 395, 197]}, "seebeck_coefficient_by_axis_microvolt_per_K": {"best conducting": {"300 K": [724, 525, 328, 133], "600 K": [770, 572, 373, 172], "900 K": [790, 592, 393, 191]}, "second": {"300 K": [714, 515, 318, 126], "600 K": [769, 571, 372, 174], "900 K": [797, 598, 400, 202]}, "third": {"300 K": [737, 538, 342, 159], "600 K": [821, 623, 425, 228], "900 K": [834, 636, 437, 232]}}, "conductivity_over_relaxation_time_1e18_per_ohm_m_s": {"300 K": [0.0035, 0.035, 0.35, 2.8], "600 K": [0.002, 0.02, 0.2, 1.7], "900 K": [0.0014, 0.014, 0.14, 1.3]}, "conductivity_over_relaxation_time_by_axis_1e18_per_ohm_m_s": {"best conducting": {"300 K": [0.0073, 0.072, 0.71, 5.8], "600 K": [0.004, 0.04, 0.4, 3.5], "900 K": [0.0027, 0.027, 0.27, 2.4]}, "second": {"300 K": [0.0024, 0.024, 0.23, 1.8], "600 K": [0.0013, 0.013, 0.13, 1.1], "900 K": [0.00088, 0.0088, 0.087, 0.79]}, "third": {"300 K": [0.00097, 0.0097, 0.095, 0.78], "600 K": [0.00072, 0.0072, 0.072, 0.68], "900 K": [0.00062, 0.0062, 0.062, 0.59]}}, "fermi_level_below_the_valence_band_top_eV": {"300 K": [-0.16, -0.1, -0.04, 0.03], "600 K": [-0.39, -0.27, -0.15, -0.02], "900 K": [-0.62, -0.44, -0.26, -0.07]}, "conductivity_mass_in_electron_masses": {"300 K": [8.0, 8.0, 8.2, 10], "600 K": [14, 14, 14, 16], "900 K": [20, 20, 20, 22]}, "seebeck_mass_in_electron_masses": {"300 K": [5.9, 5.9, 5.8, 5.2], "600 K": [4.5, 4.5, 4.4, 4.0], "900 K": [3.5, 3.5, 3.5, 3.2]}, "highest_power_factor_over_relaxation_time_1e10_W_per_m_K2_s": {"300 K": 5.7, "600 K": 5.7, "900 K": 5.0}, "doping_at_that_power_factor_per_cm3": {"300 K": 5e+20, "600 K": 8e+20, "900 K": 1e+21}, "seebeck_coefficient_at_that_power_factor_microvolt_per_K": {"300 K": 191, "600 K": 196, "900 K": 199}, "gap_of_these_bands_eV": 5.08}, "structure": {"cell": {"a": 5.107, "b": 7.649, "c": 8.636, "alpha": 77.4, "beta": 77.34, "gamma": 88.23}, "sites": [["Ba", "1a", 0, 0, 0], ["Ba", "2i", 0.1185, 0.5788, 0.7406], ["Ge", "2i", 0.2708, 0.1696, 0.558], ["B", "2i", 0.3093, 0.7559, 0.2948], ["B", "2i", 0.4604, 0.3044, 0.9729], ["B", "2i", 0.4702, 0.0918, 0.2464], ["O", "2i", 0.0178, 0.7178, 0.3717], ["O", "2i", 0.1944, 0.3221, 0.9956], ["O", "2i", 0.2673, 0.1765, 0.3556], ["O", "2i", 0.2899, 0.9555, 0.6783], ["O", "2i", 0.3668, 0.9392, 0.2034], ["O", "2i", 0.3707, 0.6333, 0.1805], ["O", "2i", 0.4129, 0.7749, 0.9027], ["O", "2i", 0.4604, 0.7031, 0.4261]], "relaxed_in": "r²SCAN", "starting_structure": "a measured one from the Crystallography Open Database"}, "ground_state": {"method": "r²SCAN", "program": "dft", "energy_above_hull_meV_per_atom": 0, "magnetic_order": "none"}, "notes_on_the_results": {"notes": ["The holes are so heavy that they may hop rather than move in bands, which the calculation assumes.", "The bands have a gap of 5.08 eV, against a gap of 5.08 eV without spin–orbit coupling.", "Within 0.3 eV of their top, the valence bands have maxima at the zone-boundary point k = (0, 0, 0.5) (one valley) and at the zone-boundary point k = (0.5, −0.5, 0) (one valley, 0.10 eV lower). Here k is in the reciprocal axes of the conventional cell. Valleys with a barrier of under 15 meV between them count as one. Where two bands cross, the interpolation can make the crossing look like a valley.", "The sums count the calculated bands' states within 1.2 eV of the band edges, with BoltzTraP2's limit on the Fermi function's argument (fd._FD_XMAX) set to 60. For the second set, our script finds the mean squared velocity at each energy in bins of 0.005 meV, on up to eight randomly shifted k-meshes.", "BoltzTraP2 interpolated the bands from 548 k-points that symmetry leaves distinct, and misses further points near the edges by about 1 meV. The crystal's lattice planes lie up to 8.2 Å apart, so each k-point near a band edge was put on a line of 16 across the zone, at right angles to those planes. As a check, the sums were repeated with lines of half as many, and with a Fourier series that is smoother from one line to the next, each time with other random shifts. That changes the given tables of Seebeck coefficients and conductivities by 1% or less, with a coefficient's size taken as at least 86 μV/K and at most 500.", "The highest power factor is sought among the dopings of 10¹⁷ to 10²¹ per cm³ that give the coefficient the carriers' own sign, and leave the Fermi level within 0.5 eV of the gap. At 900 K it is still rising at one of those limits."]}, "run_times": {"this_property": ["r²SCAN+SOC single point with band energies, 5 runs (27 atoms, 36 k-points): from 23 s (bands at 7 k-points) to 5.9 min (bands at 204 k-points) on 16 vCPUs, summing to 12 min.", "BoltzTraP2, band interpolation and Boltzmann transport, 3 runs (27 atoms, 12 bands): from 15 s to 21 s (both of those: 548 irreducible k-points) on 4 vCPUs (AMD EPYC), summing to 56 s.", "BoltzTraP2, band interpolation and search for valleys (27 atoms, 12 bands, 146 irreducible k-points): 2 s on 4 vCPUs (Intel Xeon).", "Together these used 3.4 vCPU-hours."]}}